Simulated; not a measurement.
{"formula": "BiVO4", "space_group": "I4_1/a", "property": "point defect", "of": {"defect": "V on Bi's site"}, "method": {"name": "r²SCAN supercell at one k-point, searched from several starting structures in PBEsol, relaxed in VASP, given its energies by single points in our DFT code, corrected for its size, and set against HSE06's band edges", "program": "VASP 6.6.1 for the supercells' structures, with our DFT code for their energies, our DFT code for the band edges and the permittivity, and pydefect 0.10.1 for the correction", "known_error": "This sort of defect wasn't checked systematically, but donors' levels deeper than 0.1 eV were 0.4 eV from measured ones on average, and anion vacancies' 0.6 eV; formation energies were 0.5 eV off for Schottky and Frenkel pairs, nearly all in halides, and a like calculation of neutral oxygen vacancies was 0.8 eV off. All those tests but the oxygen vacancies' had VASP's energies for the supercells, and not our DFT code's. The cells weren't relaxed again in our DFT code, which would usually change the energies only slightly. A capture's relaxation and emission peak are more sensitive to that."}, "notes": ["Charges from +2 to −4 were calculated, in a supercell of 60 atoms whose images lie 10.0 Å apart. There, at one mean-value k-point, away from Γ, VASP relaxed 37 defect structures with PBEsol, and then, with r²SCAN, the best at each charge that the defect held. A relaxation stops, often at its first step in the second functional, once it is predicted to gain under 4 meV more in the first or 8 meV in the second, and that gain is counted. One that runs out of steps may have up to 50 meV left. The size correction (after Kumagai and Oba) uses a static permittivity of 67 to 90 by axis.", "Where V has a partly filled d or f shell, its levels are less sure, since r²SCAN misplaces such a shell.", "The remaining notes are on the crystal's structure and ground state.", "With spin–orbit coupling a gap in r²SCAN is usually too narrow, so it needn't be nearer the real one than the gap without."], "caution": "Some of these results are doubtful; see the notes after them.", "structure": {"origin_choice": 2, "cell": {"a": 5.121, "c": 11.621}, "sites": [["Bi", "4a", 0, 0.25, 0.125], ["V", "4b", 0, 0.25, 0.625], ["O", "16f", 0.1391, 0.0011, 0.7037]], "relaxed_in": "r²SCAN", "starting_structure": "a measured one from the Crystallography Open Database"}, "values": {"host_band_gap_eV": 3.29, "stable_charges": [2, 1, 0, -1], "transition_levels": [{"charges": "+2/+1", "above_valence_band_eV": 1.29, "below_conduction_band_eV": 2.0}, {"charges": "+1/0", "above_valence_band_eV": 1.64, "below_conduction_band_eV": 1.65}, {"charges": "0/-1", "above_valence_band_eV": 2.24, "below_conduction_band_eV": 1.05}], "formation_energy_with_fermi_level_at_valence_band_top_eV": {"+2": -1.07, "+1": 0.22, "0": 1.86, "-1": 4.1}, "formation_energy_with_fermi_level_in_mid_gap_eV": 1.86, "growth_for_these_energies": {"favours_the_defect": "most", "chemical_potentials_from_elements_at_0_K_eV": {"V": -3.98, "Bi": -0.92}, "in_equilibrium_with": ["solid V₉O₁₇", "solid V₆O₁₃ from the Materials Project"]}, "opposite_growth": {"chemical_potentials_from_elements_at_0_K_eV": {"V": -6.66, "Bi": -1.64}, "in_equilibrium_with": ["O₂ gas at 1000 K and 1 bar", "solid Bi₄V₂O₁₁ from the Materials Project"], "adds_to_formation_energy_eV": 1.96}, "unpaired_electrons": {"+2": 0, "+1": 1, "0": 2, "-1": 3}, "capture_of_a_carrier": {"charge_before": 1, "captures": "electron", "zero_phonon_line_eV": 1.65, "relaxation_energy_eV": 0.93, "mean_phonon_energy_meV": 61, "huang_rhys_factor": null, "classical_barrier_to_nonradiative_capture_eV": 0.14, "emission_peak_if_radiative_eV": 0.73, "emission_width_at_300_K_eV": 0.62}}, "ground_state": {"method": "r²SCAN", "program": "our DFT code", "energy_above_hull_meV_per_atom": 0, "magnetic_order": "none"}, "notes_on_the_results": {"notes": ["Aligned by the mean electrostatic potential, HSE06's valence-band top lies 0.46 eV below r²SCAN's, and its conduction-band bottom 0.42 eV above r²SCAN's, whose gap is 2.41 eV with the supercell's settings. These values leave out spin–orbit coupling, which narrows the ground state's gap by 0.14 eV. Unless it is said below, a deep level stays put while those edges move, so its depth changes by that edge's shift.", "The formation energies and levels are from single points in our DFT code with r²SCAN, at the same k-point, on the structures that VASP relaxed: the perfect cell's and the defect's at charges of +2, +1, 0, −1 and −2. The elements' energies are our DFT code's too, as the chemical potentials are. The structures, the spins, the orbitals that decide which states count and the relaxation that follows a capture are VASP's. So are r²SCAN's own gap and band edges above, and the energy by which the perfect crystal traps a carrier, which therefore compares only roughly with the energies here. Any other structure's energy is VASP's, plus the two codes' difference at the nearest of those charges.", "At a charge of +2, it has 6 O at 1.79 to 2.07 Å, where Bi had 8 O at 2.43 to 2.47 Å (of which 2 O are now 3.11 Å away), and lies 0.5 Å off the site, and 2 O atoms have moved 0.8 to 0.9 Å towards the defect's site. At a charge of +1, with one unpaired electron and 81% of the atoms' spin on one V, it has 6 O at 1.83 to 2.04 Å, where Bi had 8 O at 2.43 to 2.47 Å (of which 2 O are now 3.14 Å away), and lies 0.5 Å off the site, and 2 O atoms have moved 0.6 to 0.8 Å towards the defect's site. At a charge of 0, with two unpaired electrons and 89% of the atoms' spin on one V, it has 7 O at 2.00 to 2.57 Å, where Bi had 8 O at 2.43 to 2.47 Å (of which 1 O is now 2.88 Å away), and lies 0.3 Å off the site. At a charge of −1, with three unpaired electrons and 77% of the atoms' spin on one V, it has 5 O at 2.02 to 2.44 Å, where Bi had 8 O at 2.43 to 2.47 Å (of which 3 O are now 2.64 to 3.00 Å away), and lies 0.5 Å off the site.", "At a charge of +1 the defect can capture an electron from the conduction-band bottom, which frees 1.65 eV. The atoms then move, by 8.8 amu^½ Å in mass-weighted distance, and give 0.93 eV to phonons, so the emission peaks at 0.73 eV. Of that relaxation, 0.28 eV is the correction for the cell's size, mostly for the ions' polarisation beyond it. The motion and its forces are only those within the cell. By the forces that set off that motion, the phonons' mean energy is 61 meV, and so the Huang–Rhys factor is 15. That makes the band 0.56 eV wide at half its height in the cold, and 0.62 eV at 300 K. The two states' parabolas cross 0.14 eV up, which is the classical barrier to capture without light. Any error in HSE06's gap passes into these energies. Stiff modes rule the phonons' mean energy, and far softer ones the atoms' motion, so that Huang–Rhys factor can't be trusted. This isn't the light of a transition within V's own d or f shells, which wasn't calculated. The electron is taken from its band's edge, though by this method it first traps itself in this crystal, by 0.42 eV, which would lower the zero-phonon line by as much. In our tests in GaN, this method's emission peaks were 0.15 to 0.9 eV too low.", "With the Fermi level at the valence-band top, the formation energy is 8.72 eV at a charge of −2. By these runs that charge is never stable, and in a larger cell the defect may not keep it.", "O₂ is taken as no richer than at 1000 K and 1 bar, and all else is at 0 K. With the Fermi level less than 0.54 eV above the valence-band top its energy is below zero, so it would form until it had pushed the Fermi level back.", "Places off the site weren't searched at a charge of +2, and so small an ion may lie lower at one. Only the nearest neighbours are listed, so longer bonds may be left out. In such a compound of Bi and V, HSE06's gap may be too wide as well as too narrow, and the levels' depths err with it. The edges' error also passes into the formation energies of charged states, and of those with a shallow or localised carrier.", "The remaining notes are on the crystal's structure and ground state.", "The crystal's relaxation began in space group C2/c with 12 atoms in the primitive cell, and ended within 0.03 Å of the higher symmetry of space group I4_1/a.", "Without spin–orbit coupling, a wide gap in r²SCAN of an oxide of Bi is typically within about 10% of the measured edge of absorption."]}, "run_times": {"this_property": ["Our DFT code, r²SCAN single point, 7 runs: from 6 s (12 atoms, 75 k-points) to 76 s (60 atoms, 1 k-point, spin-polarised, charged cell) on 4 vCPUs, summing to 4.4 min.", "Our DFT code, HSE06 single point with band energies (12 atoms, 75 k-points, bands at 5 k-points): 73 s on 16 vCPUs (AMD EPYC).", "Our DFT code, r²SCAN single point with band energies (12 atoms, 128 k-points, bands at 4 k-points): 7 s on 4 vCPUs (AMD EPYC).", "Our DFT code, r²SCAN DFPT Γ-point phonons, permittivity and Born charges with their ground state (12 atoms, 128 k-points, further k-points of its own for the field's response): 29 s on 16 vCPUs (AMD EPYC).", "Our DFT code, r²SCAN DFPT Γ-point phonons with their ground state (12 atoms, 432 k-points): 52 s on 16 vCPUs (Intel Xeon).", "pydefect, finite-size charge corrections, 36 runs: 2 to 4 s each on 4 vCPUs, summing to 90 s.", "Its runs, timed or not, include those on the perfect crystal, and any on an element, but not those behind its hull of competing phases."]}}